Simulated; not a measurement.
{"formula": "Bi2Ta3S6", "space_group": "P6_3/mcm", "property": "electric field gradients and quadrupole couplings", "method": {"name": "r²SCAN", "program": "dft", "known_error": "In our tests on 74 crystals, 83 quadrupole couplings of various elements lay typically 10% from the measured ones, and within 25% four times in five, though small ones can be far off."}, "notes": ["The gradients are for atoms at rest. Vzz is the tensor's principal value of largest size. A coupling is the size of eQVzz/h, for the isotope's tabulated quadrupole moment Q (Stone, IAEA, INDC(NDS)-0833, 2021, and for Bi arXiv:2503.19488). A site's number counts its element's sites in the structure's order. The gradients are calculated with harder PAW data than usual, which can change the gradients at elements other than Bi by about a tenth.", "Spin–orbit coupling is left out, which can move the gradients at and beside Bi and Ta. In our tests it moved some heavy elements' by next to nothing, and Bi's in Bi₂Se₃ by over half."], "caution": "Some of these results are doubtful; see the notes after them.", "values": {"sites": {"Bi": {"Vzz_1e21_V_per_m2": 82.1, "asymmetry": 0.0, "Vzz_axis": "along c (towards a neighbouring S)", "isotope": "209Bi", "quadrupole_coupling_size_MHz": 838, "highest_NQR_line_MHz": 140}, "Ta": {"Vzz_1e21_V_per_m2": -10.8, "asymmetry": 0.29, "isotope": "181Ta", "quadrupole_coupling_size_MHz": 825, "highest_NQR_line_MHz": 175}, "S1": {"Vzz_1e21_V_per_m2": -2.48, "asymmetry": 0.0, "isotope": "33S", "quadrupole_coupling_size_MHz": 4.17, "highest_NQR_line_MHz": 2.08}, "S2": {"Vzz_1e21_V_per_m2": 3.39, "asymmetry": 0.0, "isotope": "33S", "quadrupole_coupling_size_MHz": 5.68, "highest_NQR_line_MHz": 2.84}}}, "structure": {"cell": {"a": 5.749, "c": 17.434}, "sites": [["Bi", "4d", "1/3", "2/3", 0], ["Ta", "6g", 0.3264, 0, 0.25], ["S", "4e", 0, 0, 0.1587], ["S", "8h", "1/3", "2/3", 0.1622]], "relaxed_in": "r²SCAN", "starting_structure": "a calculated one from the Materials Project"}, "ground_state": {"method": "r²SCAN", "program": "dft", "energy_above_hull_meV_per_atom": 0, "magnetic_order": "none"}, "notes_on_the_results": {"notes": ["At Bi, a coarser mesh of k-points changes the gradient by 5%.", "By Löwdin's projections, Bi's p orbital along the axis of Vzz holds 0.69 electrons, and the two across it 1.03 each on average. These counts move charge from anions to cations, so they compare only between sites with like neighbours, and to about 0.03 electron. In our tests such counts followed large changes of a gradient, but not always those of about 10%.", "At Ta, S1 and S2, a coarser mesh of k-points may change the gradient by up to a quarter, or by 0.04 × 10²¹ V/m² where it is small."]}, "run_times": {"this_property": ["r²SCAN single point with electric field gradients, 2 runs (22 atoms, 800 eV cutoff): 32 s (243 k-points) and 47 s (484 k-points) on 16 vCPUs (AMD EPYC).", "r²SCAN single point (22 atoms, 243 k-points): 11 s on 16 vCPUs (AMD EPYC).", "Together these used 24 vCPU-minutes."]}}